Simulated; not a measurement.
{"formula": "FeNbO4", "space_group": "P2/c", "property": "magnetic ordering temperature, exchange couplings and magnons", "method": {"name": "r²SCAN+U (U = 2.5 eV on Fe) fit to collinear orders' energies, with a classical Monte Carlo", "program": "The DFT code and UppASD 6.0.2", "known_error": "On oxides and fluorides with a U it was mostly too low, and came within a quarter of the measured ordering temperature for 7 of 9 in our first test but only 1 of 11 in a second, where it gave 0.1 to 2 times the measured one, and it was far too high for a ferromagnetic iodide."}, "notes": ["The couplings are from the energies of collinear orders, with the relaxed crystal held. 21 runs were made, in cells of up to 24 atoms. The k-meshes have 36 to 72 points.", "The magnons are from linear spin-wave theory without anisotropy.", "The Curie–Weiss temperature is much rougher than an ordering temperature, and can have the wrong sign where couplings compete.", "A coupling's neighbours are the number of such pairs that an atom of its first site has, on average.", "With the same couplings, quantum spins S would have mean-field and Curie–Weiss temperatures (S + 1)/S times as large as these classical ones.", "With a U the couplings and magnons may still be too strong. Classical spins order too low, which can hide that in the temperature.", "The remaining notes are on the crystal's structure and ground state.", "In our tests on oxides, the gap in r²SCAN with a U missed measured ones by 0.5 eV on average, and was about as often too wide as too narrow.", "r²SCAN+U can choose the wrong magnetic order, or give one to a crystal that really has none."], "structure": {"cell": {"a": 4.667, "b": 5.631, "c": 4.994, "beta": 90.55}, "sites": [["Fe", "2e", 0, 0.1695, 0.25], ["Nb", "2f", 0.5, 0.684, 0.25], ["O", "4g", 0.2315, 0.1153, 0.917], ["O", "4g", 0.275, 0.3873, 0.4237]], "relaxed_in": "r²SCAN+U (U = 2.5 eV on Fe)", "starting_structure": "a measured one from the Crystallography Open Database"}, "values": {"neel_temperature_K": null, "mean_field_temperature_K": 68, "curie_weiss_temperature_K": -72, "model_keeps_the_order": true, "magnon_bandwidth_meV": 8.2, "fastest_magnon_speed_km_per_s": 5.7, "slowest_magnon_speed_km_per_s": 0.47, "mean_spins_with_what_they_induce_μB": {"Fe": 5.0}, "chief_couplings": [{"pair": "Fe–Fe", "distance_Å": 3.14, "neighbours": 2, "spins": "parallel", "J_meV": 0.76}, {"pair": "Fe–Fe", "distance_Å": 4.48, "neighbours": 2, "spins": "parallel", "J_meV": -0.24}, {"pair": "Fe–Fe", "distance_Å": 4.67, "neighbours": 2, "spins": "opposed", "J_meV": -0.81}, {"pair": "Fe–Fe", "distance_Å": 4.99, "neighbours": 2, "spins": "parallel", "J_meV": -0.65}, {"pair": "Fe–Fe", "distance_Å": 5.61, "neighbours": 2, "spins": "opposed", "J_meV": -2.22}, {"pair": "Fe–Fe", "distance_Å": 5.63, "neighbours": 2, "spins": "parallel", "J_meV": -0.13}, {"pair": "Fe–Fe", "distance_Å": 6.45, "neighbours": 2, "spins": "opposed", "J_meV": -4.33}, {"pair": "Fe–Fe", "distance_Å": 6.8, "neighbours": 2, "spins": "opposed", "J_meV": -0.8}, {"pair": "Fe–Fe", "distance_Å": 7.31, "neighbours": 4, "spins": "opposed", "J_meV": -0.45}]}, "measured": ["The measured magnetic order is antiferromagnetic, doubling the 4.6 Å axis, by neutron diffraction, on a powder (Ehrenberg et al., Journal of Magnetism and Magnetic Materials, 2000).", "A real order can be non-collinear, or repeat over a longer distance than any of the few arrangements that are calculated.", "Measured: Curie-Weiss temperature -122 K (monoclinic, fit above 60 K, minor α-Fe2O3 impurity, Curie-Weiss fit)."], "ground_state": {"method": "r²SCAN+U", "program": "dft", "energy_above_hull_meV_per_atom": 0, "magnetic_order": "antiferromagnetic"}, "notes_on_the_results": {"notes": ["They are fitted to E = −Σ J e·e over pairs of unit vectors, so a positive J favours parallel spins. There are 9 couplings, out to 7.3 Å, which take in those of longer bonds. The fit has no separate term for 3 bonds within that reach. The fit misses the energies by 0.09 meV per spin, where those energies span 18 meV per spin.", "All of one atom's couplings add up to: Fe +17.6 meV. In such a sum each counts as positive where it favours this order. In the model, parallel spins lie 18 meV per spin above this order, with the structure held.", "In the model this order is stable against every small turn, so no spiral, canting or other order lies lower.", "In a classical Monte Carlo (UppASD) it orders at 48 K, against 68 K in mean field. In one direction the order has next to no stiffness, so the Monte Carlo's figure depends much on the shape of the sample that was simulated, and isn't given as a value."]}, "run_times": {"this_property": ["r²SCAN+U single point, 14 runs (spin-polarised): from 12 s (12 atoms, 72 k-points) to 37 s (24 atoms, 36 k-points) on 4 vCPUs (AMD EPYC), summing to 5.5 min.", "r²SCAN+U single point, 7 runs (24 atoms, spin-polarised): from 8 s (45 k-points) to 11 s (40 k-points) on 16 vCPUs (AMD EPYC), summing to 71 s.", "UppASD, classical Heisenberg Monte Carlo temperature scan with the model's ground state and spin waves (4 spins and 40 couplings per cell, supercells of some thousands of spins): 27 s on 16 vCPUs (AMD EPYC).", "Together these used 48 vCPU-minutes."]}}